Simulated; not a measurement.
{"formula": "LaNi4Cu", "space_group": "P-6m2", "property": "magnetic ground state among collinear orders", "method": {"name": "r²SCAN", "program": "dft", "known_error": "On metals of V to Ni other than oxides and halides in our tests, it told rightly whether a magnet has a net moment or is an antiferromagnet in 82 of 96, made strong magnets' net moments 14% too large on average, and gave moments to 13 of 22 that have no magnetic order. Its competing phases and elements may have used one too. Put on one zero, their energies agreed within 0.13 meV per atom in nine of ten, but about one magnetic run in fifty ended in another state."}, "notes": ["The moments are spins alone, and a site's is that within a sphere whose radius is about 0.4 of its atom's shortest bond.", "A label such as Ni1 counts that element's sites, in the structure's order.", "Moments that are too large can reverse the polarisation's sign, as they do in iron.", "In our tests r²SCAN made most magnetic metals' net moments too large, a few by over half. A weak moment can be several times too large, and even a large one may not be real."], "caution": "Some of these results are doubtful; see the notes after them.", "values": {"magnetic_order": "ferromagnetic", "kind_of_order_is_decided_in_this_method": true, "net_moment_μB_per_formula_unit": 1.04, "magnetisation_T": 0.14, "site_moments_μB": {"La": -0.06, "Ni1": 0.34, "Ni2": 0.33}, "spin_polarisation_at_fermi_level_percent": -55, "list_of_orders": [{"order": "parallel spins", "energy_meV_per_magnetic_atom": 0}, {"order": "spins opposed in half of the Ni1–Ni2 pairs at 4.30 Å (0.2 μB on only 3/4 of the Ni)", "energy_meV_per_magnetic_atom": 12.9}, {"order": "no moments", "energy_meV_per_magnetic_atom": 14.6}]}, "structure": {"cell": {"a": 5.003, "c": 3.935}, "sites": [["La", "1a", 0, 0, 0], ["Ni", "1c", "1/3", "2/3", 0], ["Ni", "3k", 0.4993, 0.5007, 0.5], ["Cu", "1e", "2/3", "1/3", 0]], "relaxed_in": "r²SCAN", "starting_structure": "a calculated one from the Materials Project"}, "ground_state": {"method": "r²SCAN", "program": "dft", "energy_above_hull_meV_per_atom": 2}, "notes_on_the_results": {"notes": ["By their coarse meshes of k-points, the list's energies can be several meV off.", "The polarisation is averaged over about 0.1 eV, and is negative since it favours the minority spin.", "DFT often gives a metal weak moments that the real one lacks, so this one's may not be real.", "This is the lowest state found from eight collinear starts. The list's distances and energies, per Ni, are from rougher runs with fewer k-points, on the structure relaxed from parallel spins. With the two compared states relaxed and with the full k-points, the best other state lies 12.9 meV per Ni higher."]}}